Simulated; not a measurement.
{"formula": "C20H28NiS6", "space_group": "P-1", "property": "electric field gradients and quadrupole couplings", "method": {"name": "r²SCAN+rVV10", "program": "our DFT code", "known_error": "In our tests on 74 crystals, 83 quadrupole couplings of various elements lay typically 10% from the measured ones, and within 25% four times in five, though small ones can be far off."}, "notes": ["The gradients are for atoms at rest. Vzz is the tensor's principal value of largest size. A coupling is the size of eQVzz/h, for the isotope's tabulated quadrupole moment Q (Stone, IAEA, INDC(NDS)-0833, 2021). A site's number counts its element's sites in the structure's order.", "The gradient at Ni is less sure than the known error says. In our repeats of gradients over 0.3 × 10²¹ V/m² that passed our other checks, our DFT code's and VASP's sizes differed by over a quarter at 17 of 48 sites of Ni and 12 of 44 of Ir, against 4% of all others.", "Our tests had no ²H. Where water or a CH₃, NH₃ or NH₄ group turns, a measured coupling is an average, and can be far smaller."], "caution": "Some of these results are doubtful; see the notes after them.", "structure": {"cell": {"a": 5.555, "b": 8.234, "c": 12.189, "alpha": 96.82, "beta": 98.5, "gamma": 100.03}, "sites": [["Ni", "1a", 0, 0, 0], ["C", "2i", 0.0356, 0.5103, 0.2852], ["C", "2i", 0.0651, 0.3445, 0.6588], ["C", "2i", 0.1759, 0.6165, 0.7838], ["C", "2i", 0.2324, 0.576, 0.2178], ["C", "2i", 0.2851, 0.953, 0.6225], ["C", "2i", 0.3112, 0.7721, 0.6284], ["C", "2i", 0.3395, 0.7355, 0.7474], ["C", "2i", 0.4631, 0.1832, 0.1639], ["C", "2i", 0.4786, 0.272, 0.4304], ["C", "2i", 0.488, 0.2385, 0.0606], ["H", "2i", 0.0875, 0.7509, 0.3896], ["H", "2i", 0.1223, 0.449, 0.3511], ["H", "2i", 0.1652, 0.2869, 0.7226], ["H", "2i", 0.1309, 0.9825, 0.662], ["H", "2i", 0.1579, 0.6488, 0.1562], ["H", "2i", 0.1387, 0.6922, 0.5826], ["H", "2i", 0.1917, 0.3865, 0.6027], ["H", "2i", 0.2519, 0.9743, 0.5351], ["H", "2i", 0.3021, 0.4752, 0.1741], ["H", "2i", 0.3, 0.1935, 0.3909], ["H", "2i", 0.3889, 0.6591, 0.2734], ["H", "2i", 0.4537, 0.0397, 0.6655], ["H", "2i", 0.4645, 0.4019, 0.4272], ["H", "2i", 0.4875, 0.7461, 0.4817], ["S", "2i", 0.201, 0.0408, 0.1677], ["S", "2i", 0.2519, 0.6076, 0.9267], ["S", "2i", 0.2775, 0.164, 0.9426]], "relaxed_in": "r²SCAN+rVV10", "starting_structure": "a measured one from the Crystallography Open Database"}, "values": {"sites": {"Ni": {"Vzz_1e21_V_per_m2": -10.3, "asymmetry": 0.95, "isotope": "61Ni", "quadrupole_coupling_size_MHz": 40.4, "highest_NQR_line_MHz": 23.0}, "C1": {"Vzz_1e21_V_per_m2": 0.82, "asymmetry": 0.89}, "C2": {"Vzz_1e21_V_per_m2": 0.81, "asymmetry": 0.36}, "C3": {"Vzz_1e21_V_per_m2": -2.57, "asymmetry": 0.07}, "C4": {"Vzz_1e21_V_per_m2": 0.78, "asymmetry": 0.27}, "C5": {"Vzz_1e21_V_per_m2": 0.72, "asymmetry": 0.3}, "C6": {"Vzz_1e21_V_per_m2": -0.72, "asymmetry": 0.75}, "C7": {"Vzz_1e21_V_per_m2": 1.36, "asymmetry": 0.46}, "C8": {"Vzz_1e21_V_per_m2": -1.71, "asymmetry": 0.65}, "C9": {"Vzz_1e21_V_per_m2": 0.56, "asymmetry": 0.22}, "C10": {"Vzz_1e21_V_per_m2": -1.38, "asymmetry": 0.15}, "H1": {"Vzz_1e21_V_per_m2": 2.81, "asymmetry": 0.03, "isotope": "2H", "quadrupole_coupling_size_MHz": 0.194, "highest_NQR_line_MHz": 0.147}, "H2": {"Vzz_1e21_V_per_m2": 2.72, "asymmetry": 0.02, "isotope": "2H", "quadrupole_coupling_size_MHz": 0.188, "highest_NQR_line_MHz": 0.142}, "H3": {"Vzz_1e21_V_per_m2": 2.76, "asymmetry": 0.03, "isotope": "2H", "quadrupole_coupling_size_MHz": 0.191, "highest_NQR_line_MHz": 0.144}, "H4": {"Vzz_1e21_V_per_m2": 2.79, "asymmetry": 0.03, "isotope": "2H", "quadrupole_coupling_size_MHz": 0.193, "highest_NQR_line_MHz": 0.146}, "H5": {"Vzz_1e21_V_per_m2": 2.73, "asymmetry": 0.03, "isotope": "2H", "quadrupole_coupling_size_MHz": 0.189, "highest_NQR_line_MHz": 0.143}, "H6": {"Vzz_1e21_V_per_m2": 2.71, "asymmetry": 0.03, "isotope": "2H", "quadrupole_coupling_size_MHz": 0.187, "highest_NQR_line_MHz": 0.142}, "H7": {"Vzz_1e21_V_per_m2": 2.82, "asymmetry": 0.03, "isotope": "2H", "quadrupole_coupling_size_MHz": 0.195, "highest_NQR_line_MHz": 0.147}, "H8": {"Vzz_1e21_V_per_m2": 2.8, "asymmetry": 0.03, "isotope": "2H", "quadrupole_coupling_size_MHz": 0.194, "highest_NQR_line_MHz": 0.147}, "H9": {"Vzz_1e21_V_per_m2": 2.8, "asymmetry": 0.03, "isotope": "2H", "quadrupole_coupling_size_MHz": 0.194, "highest_NQR_line_MHz": 0.146}, "H10": {"Vzz_1e21_V_per_m2": 2.76, "asymmetry": 0.02, "isotope": "2H", "quadrupole_coupling_size_MHz": 0.191, "highest_NQR_line_MHz": 0.144}, "H11": {"Vzz_1e21_V_per_m2": 2.83, "asymmetry": 0.03, "isotope": "2H", "quadrupole_coupling_size_MHz": 0.196, "highest_NQR_line_MHz": 0.148}, "H12": {"Vzz_1e21_V_per_m2": 2.77, "asymmetry": 0.03, "isotope": "2H", "quadrupole_coupling_size_MHz": 0.191, "highest_NQR_line_MHz": 0.145}, "H13": {"Vzz_1e21_V_per_m2": 2.83, "asymmetry": 0.02, "isotope": "2H", "quadrupole_coupling_size_MHz": 0.195, "highest_NQR_line_MHz": 0.148}, "H14": {"Vzz_1e21_V_per_m2": 2.8, "asymmetry": 0.03, "isotope": "2H", "quadrupole_coupling_size_MHz": 0.194, "highest_NQR_line_MHz": 0.147}, "S1": {"Vzz_1e21_V_per_m2": 14.1, "asymmetry": 0.19, "Vzz_axis": "at 16° to its shortest bond (to C)", "isotope": "33S", "quadrupole_coupling_size_MHz": 23.7, "highest_NQR_line_MHz": 11.9}, "S2": {"Vzz_1e21_V_per_m2": 17.5, "asymmetry": 0.75, "Vzz_axis": "at 41° to its shortest bond (to C)", "isotope": "33S", "quadrupole_coupling_size_MHz": 29.3, "highest_NQR_line_MHz": 16.0}, "S3": {"Vzz_1e21_V_per_m2": 14.0, "asymmetry": 0.44, "Vzz_axis": "at 16° to its shortest bond (to C)", "isotope": "33S", "quadrupole_coupling_size_MHz": 23.5, "highest_NQR_line_MHz": 12.1}}}, "ground_state": {"method": "r²SCAN+rVV10", "program": "our DFT code", "energy_above_hull_meV_per_atom": 93, "magnetic_order": "none"}, "notes_on_the_results": {"notes": ["By Löwdin's projections, S1's p orbital along the axis of Vzz holds 1.10 electrons, and the two across it 1.61 each on average; S2's p orbital along the axis of Vzz holds 0.96 electrons, and the two across it 1.50 each on average; S3's p orbital along the axis of Vzz holds 1.08 electrons, and the two across it 1.58 each on average. These counts move charge from anions to cations, so they compare only between sites with like neighbours, and to about 0.03 electron. In our tests such counts followed large changes of a gradient, but not always those of about 10%.", "Where the asymmetry is near 1, Vzz's sign and axis say little.", "The remaining notes are on the crystal's structure and ground state.", "In our tests on crystals of molecules, so narrow a gap in r²SCAN+rVV10 was typically 40 to 50% narrower than HSE06's."]}, "run_times": {"this_property": ["Our DFT code, r²SCAN+rVV10 single point with electric field gradients (55 atoms, 84 k-points): 33 s on 16 vCPUs (AMD EPYC).", "Our DFT code, r²SCAN+rVV10 single point (55 atoms, 84 k-points): 44 s on 16 vCPUs (AMD EPYC).", "Together these used 21 vCPU-minutes."]}}